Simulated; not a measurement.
{"formula": "CaZn9In2", "space_group": "R-3m", "property": "optical response and colour of a metal", "method": {"name": "r²SCAN", "program": "dft", "known_error": "In our tests on 21 metals, its reflectance near 633 nm missed the measured one by 4 percentage points in the median, but by 19 to 28 in copper, TiN and AuAl₂, and in an earlier test by 38 in VN."}, "notes": ["The spectrum is that of independent particles, without local fields or spin–orbit coupling. The free electrons' damping isn't calculated, but taken as 0.1 eV. The transitions between bands are smeared by 0.1 eV, and their lifetimes, which would smooth peaks and dips, are left out.", "A reflectance is a flat surface's at normal incidence, and the colour is that of its mirror reflection in daylight. They and ε are means over polarisations. The film is free-standing and has that mean ε, and the sunlight is AM1.5G. The sphere is far smaller than the wavelength, and a value for a range is a mean over photon energy. The dip is the lowest clear local minimum from 390 to 750 nm, and its place is only rough.", "The lowest plasmon is taken as the first energy at which ε₁ rises through zero with an ε₂ under 2, or under 5 if that zero is sharp. The strongest peak of energy loss can lie far higher. Over 8 eV ε₁ often grazes zero, so the plasmon can be many eV wide, and another zero could have counted. Its energy hasn't been tested against measurement."], "values": {"unscreened_plasma_energy_of_free_electrons_eV": 5.99, "least_unscreened_plasma_energy_over_polarisations_eV": 5.46, "polarisation_of_plasmon_and_onset": "across c", "lowest_plasmon_eV": 11.68, "interband_onset_eV": null, "reflectance_percent": {"450 nm": 81, "550 nm": 79, "633 nm": 77, "650 nm": 77}, "permittivity_at_633_nm": {"ε1": -25, "ε2": 35}, "dip_in_reflectance": {"wavelength_nm": 660, "reflectance_percent": 77}, "interband_ε2": {"0.5 eV": 154, "0.75 eV": 94, "1 eV": 78, "1.25 eV": 56, "1.5 eV": 47, "2 eV": 34, "3 eV": 10, "5 eV": 2.2}, "plasmonic_quality_−ε1/ε2_at_633_nm": 0.71, "colour_CIELAB": {"L*": 91, "a*": -1, "b*": -2, "C*": 2}, "sunlight_absorbed_by_an_opaque_piece_percent": 21, "daylight_through_a_10_nm_film_percent": 10, "width_of_hyperbolic_range_eV": 0.0, "absorption_of_a_small_sphere_in_water_um2_per_um3": {"400 to 700 nm": 6.2, "700 to 1350 nm": 2.0}, "mean_interband_ε2_from_800_to_2500_nm": 80}, "structure": {"cell": {"a": 5.361, "c": 24.936}, "sites": [["Ca", "3a", 0, 0, 0], ["Zn", "3b", 0, 0, 0.5], ["Zn", "6c", 0, 0, 0.3322], ["Zn", "18h", 0.1657, 0.8343, 0.2496], ["In", "6c", 0, 0, 0.1386]], "relaxed_in": "r²SCAN", "starting_structure": "a calculated one from the Alexandria database"}, "ground_state": {"method": "r²SCAN", "program": "dft", "energy_above_hull_meV_per_atom": 88, "magnetic_order": "none"}, "notes_on_the_results": {"notes": ["The free electrons' plasma energy is 5.99 eV (6.2 across c and 5.5 along c). The plasmon is given for light polarised across c, where the crystal conducts best. With the transitions between bands, the lowest plasmon lies at 11.68 eV, where that polarisation's ε₁ rises through zero and ε₂, with the free electrons' part, is 0.52.", "For light polarised across c, the ε₂ of the transitions between bands is already over 1 at 0.3 eV, the lowest energy that is looked at, so no onset is given. A clear window, in which it stays under 1 just above the plasmon, is looked for only where the plasmon lies under 5 eV.", "At 633 nm, depending on the polarisation, it reflects 80% across c and 71% along c, a contrast of 9 points.", "The absorption of a small sphere of it in water has no strong, clear peak between 0.5 and 5 eV, but rises to 93 μm² per μm³ by 5 eV. The sphere's plasmon needs ε₁ near −3.5 and a small ε₂."]}, "run_times": {"this_property": ["r²SCAN single point with independent-particle optics (12 atoms, 320 k-points, 142 bands, k·p interpolation between the k-points): 97 s on 4 vCPUs (AMD EPYC)."]}}